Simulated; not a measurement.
{"formula": "Y2Pd4GaAl3", "space_group": "P-4m2", "property": "electric field gradients and quadrupole couplings", "method": {"name": "r²SCAN", "program": "our DFT code", "known_error": "In our tests on 74 crystals, 83 quadrupole couplings of various elements lay typically 10% from the measured ones, and within 25% four times in five, though small ones can be far off."}, "notes": ["The gradients are for atoms at rest. Vzz is the tensor's principal value of largest size. A coupling is the size of eQVzz/h, for the isotope's tabulated quadrupole moment Q (Stone, IAEA, INDC(NDS)-0833, 2021). A site's number counts its element's sites in the structure's order."], "caution": "Some of these results are doubtful; see the notes after them.", "structure": {"cell": {"a": 4.266, "c": 10.088}, "sites": [["Y", "2g", 0, 0.5, 0.2511], ["Pd", "1a", 0, 0, 0], ["Pd", "1b", 0.5, 0.5, 0], ["Pd", "2g", 0, 0.5, 0.6334], ["Ga", "1c", 0.5, 0.5, 0.5], ["Al", "1d", 0, 0, 0.5], ["Al", "2g", 0, 0.5, 0.8734]], "relaxed_in": "r²SCAN", "starting_structure": "a calculated one from the Alexandria database"}, "values": {"sites": {"Y": {"Vzz_1e21_V_per_m2": 3.22, "asymmetry": 0.3}, "Pd1": {"Vzz_1e21_V_per_m2": 2.92, "asymmetry": 0.0, "isotope": "105Pd", "quadrupole_coupling_size_MHz": 46.6, "highest_NQR_line_MHz": 14.0}, "Pd2": {"Vzz_1e21_V_per_m2": 2.83, "asymmetry": 0.0, "isotope": "105Pd", "quadrupole_coupling_size_MHz": 45.1, "highest_NQR_line_MHz": 13.5}, "Pd3": {"Vzz_1e21_V_per_m2": 2.91, "asymmetry": 0.71, "isotope": "105Pd", "quadrupole_coupling_size_MHz": 46.4, "highest_NQR_line_MHz": 12.9}, "Ga": {"Vzz_1e21_V_per_m2": -1.11, "asymmetry": 0.0, "isotope": "69Ga", "quadrupole_coupling_size_MHz": 4.61, "highest_NQR_line_MHz": 2.3}, "Al1": {"Vzz_1e21_V_per_m2": -0.85, "asymmetry": 0.0, "Vzz_axis": "along c", "isotope": "27Al", "quadrupole_coupling_size_MHz": 3.03, "highest_NQR_line_MHz": 0.908}, "Al2": {"Vzz_1e21_V_per_m2": -0.75, "asymmetry": 0.05, "Vzz_axis": "along c (towards a neighbouring Pd)", "isotope": "27Al", "quadrupole_coupling_size_MHz": 2.65, "highest_NQR_line_MHz": 0.793}}}, "ground_state": {"method": "r²SCAN", "program": "our DFT code", "energy_above_hull_meV_per_atom": 57, "magnetic_order": "none"}, "notes_on_the_results": {"notes": ["By Löwdin's projections, Al1's p orbital along the axis of Vzz holds 0.84 electrons, and the two across it 0.71 each on average; Al2's p orbital along the axis of Vzz holds 0.78 electrons, and the two across it 0.79 each on average. These counts move charge from anions to cations, so they compare only between sites with like neighbours, and to about 0.03 electron. In our tests an imbalance of under 0.2 electron followed the gradient poorly.", "The gradient at Pd1, Pd2 and Pd3 is what is left of large parts that cancel. In our repeats of gradients over 0.3 × 10²¹ V/m² that passed our other checks, our DFT code's and VASP's sizes differed by over a quarter at 3 of 36 sites of Pd and 12 of 55 of Pt.", "At Y, Pd1, Pd2, Pd3 and Ga, a coarser mesh of k-points may change the gradient by up to a quarter, or by 0.04 × 10²¹ V/m² where it is small."]}, "run_times": {"this_property": ["Our DFT code, r²SCAN single point with electric field gradients (10 atoms, 2,250 k-points): 24 s on 16 vCPUs (AMD EPYC).", "Our DFT code, r²SCAN single point with electric field gradients (10 atoms, 1,024 k-points): 40 s on 4 vCPUs (AMD EPYC).", "Our DFT code, r²SCAN single point (10 atoms, 486 k-points): 39 s on 4 vCPUs (AMD EPYC).", "Together these used 12 vCPU-minutes."]}}